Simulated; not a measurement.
{"formula": "Sc5Pd4Zn", "space_group": "P4/mmm", "property": "relaxed structure and formation energy", "method": {"name": "r²SCAN", "program": "dft", "known_error": "On alloys and other crystals with few anions or none in our tests, it missed measured formation enthalpies by 0.05 eV per atom and volumes by 1.5% on average. Its competing phases and elements may have used any of our builds. Put on one zero, their energies agreed within 0.13 meV per atom in nine of ten, but about one magnetic run in fifty ended in another state."}, "notes": ["A learned potential took the relaxation's first steps, and DFT finished it. No distortion of lower symmetry was looked for, except any that an order of spins or orbitals brings, so the crystal may be unstable against one.", "The hull is built from a list of measured and predicted phases of these elements, in the same method. Most of those were relaxed by a learned potential and then loosely by DFT, which in a few left the potential's cell as it was.", "In our tests the cohesive energies of 22 transition metals missed by 0.4 eV per atom on average, and a compound carries its elements' errors in proportion.", "The states at the Fermi level are averaged over about 0.1 eV.", "A label such as Sc1 counts that element's sites, in the structure's order.", "The formation energy is relative to hcp Sc (ferromagnetic in r²SCAN, unlike the real metal; the moments lower that metal by about 40 meV per Sc atom), fcc Pd (ferromagnetic in r²SCAN, unlike the real metal; the moments lower that metal by about 10 meV per Pd atom) and hcp Zn.", "Our list of phases has no other structure of this formula, so none was compared."], "structure": {"cell": {"a": 3.319, "c": 16.311}, "sites": [["Sc", "1a", 0, 0, 0], ["Sc", "2g", 0, 0, 0.1992], ["Sc", "2g", 0, 0, 0.3979], ["Pd", "2h", 0.5, 0.5, 0.0997], ["Pd", "2h", 0.5, 0.5, 0.2996], ["Zn", "1d", 0.5, 0.5, 0.5]], "relaxed_in": "r²SCAN", "before_relaxation": {"source": "a calculated one from the Alexandria database", "space_group": "P4/mmm", "cell": {"a": 3.299, "c": 16.745}, "sites": [["Sc", "1a", 0, 0, 0], ["Sc", "2g", 0, 0, 0.2002], ["Sc", "2g", 0, 0, 0.3996], ["Pd", "2h", 0.5, 0.5, 0.1006], ["Pd", "2h", 0.5, 0.5, 0.3008], ["Zn", "1d", 0.5, 0.5, 0.5]]}}, "values": {"formation_energy_eV_per_atom": -0.808, "energy_above_hull_meV_per_atom": 3, "cohesive_energy_eV_per_atom": 4.61, "band_gap_eV": 0.0, "states_at_fermi_level_per_eV_per_atom": 0.7, "unenhanced_sommerfeld_coefficient_mJ_per_K2_per_mol_of_atoms": 1.66, "density_g_per_cm3": 6.61, "volume_Å3_per_atom": 17.97, "magnetic_order": "none", "dimensions_of_bonding": 3, "is_polar": false, "nearest_neighbours_Å": {"Sc–Pd": 2.84, "Sc–Zn": 2.88}, "neighbours": {"Sc1": "8 Pd at 2.86 Å and 6 Sc (2 at 3.25 and 4 at 3.32 Å)", "Sc2": "8 Pd (4 at 2.85 and 4 at 2.86 Å) and 6 Sc (1 at 3.24, 1 at 3.25 and 4 at 3.32 Å)", "Sc3": "4 Pd at 2.84 Å, 4 Zn at 2.88 Å and 6 Sc (1 at 3.24, 4 at 3.32 and 1 at 3.33 Å)", "Pd1": "8 Sc (4 at 2.85 and 4 at 2.86 Å) and 6 Pd (1 at 3.25, 1 at 3.26 and 4 at 3.32 Å)", "Pd2": "8 Sc (4 at 2.84 and 4 at 2.86 Å), 5 Pd (1 at 3.26 and 4 at 3.32 Å) and 1 Zn at 3.27 Å", "Zn": "8 Sc at 2.88 Å, 2 Pd at 3.27 Å and 4 Zn at 3.32 Å"}, "lowest_mixture_of_other_formulas": [{"formula": "Sc3Pd2Zn", "space_group": "P4/mmm", "share_of_atoms": 0.6, "formation_energy_eV_per_atom": -0.746, "structure_is_from": "OQMD"}, {"formula": "ScPd", "space_group": "Pm-3m", "share_of_atoms": 0.4, "formation_energy_eV_per_atom": -0.908, "structure_is_from": "the Materials Project"}], "energy_above_that_mixture_meV_per_atom": 3}, "notes_on_the_results": {"notes": ["The relaxed crystal is itself among the listed phases, one from Alexandria.", "No lower state came from starting with parallel or opposed spins."]}, "run_times": {"relaxation_and_ground_state": ["The learned potential PET-MAD, first guess at the structure, which DFT may not use (10 atoms): 11 s on 4 vCPUs (AMD EPYC).", "r²SCAN single point, 10 runs (10 atoms): from 12 s (256 k-points, light settings) to 29 s (256 k-points, spin-polarised, light settings) on 4 vCPUs (AMD EPYC), summing to 3.3 min.", "r²SCAN single point, 2 runs (20 atoms, 128 k-points, spin-polarised, light settings): 13 s each on 16 vCPUs (AMD EPYC).", "r²SCAN relaxation, 2 runs (10 atoms): 8 s (256 k-points, 4 steps) and 15 s (484 k-points, 5 steps) on 16 vCPUs (AMD EPYC).", "r²SCAN single point with band energies (10 atoms, 288 k-points, bands at 141 k-points): 11 s on 16 vCPUs (AMD EPYC).", "Together these used 30 vCPU-minutes."]}}